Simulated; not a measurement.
{"formula": "La12RhIr6", "space_group": "R-3", "property": "plasma frequency and Fermi velocity", "method": {"name": "r²SCAN", "program": "The DFT code and BoltzTraP2 26.3.1", "known_error": "In our tests on 28 metals, its plasma frequencies missed the measured ones by 13% in the median and were mostly too high, most of all in the magnets Fe and FeSn, at 1.7 and 2.6 times the measured."}, "notes": ["BoltzTraP2 interpolated the bands from 4456 irreducible k-points. The sums over the Fermi surface are at 300 K, without spin–orbit coupling. The plasma frequency is Drude's, unscreened. All electrons are taken to have one mean free path λ, which isn't calculated. Correlations that make electrons heavier are left out."], "values": {"plasma_frequency_eV": 1.86, "rms_fermi_velocity_1e5_m_per_s": 2.5, "resistivity_times_mean_free_path_1e-16_ohm_m2": 37.9, "lowest_plasma_frequency_eV": 1.82, "highest_plasma_frequency_eV": 1.94, "resistivity_times_mean_free_path_along_best_axis_1e-16_ohm_m2": 34.5, "resistivity_times_mean_free_path_along_worst_axis_1e-16_ohm_m2": 39.9}, "structure": {"cell": {"a": 12.851, "c": 12.182}, "sites": [["La", "18f", 0.0223, 0.2141, 0.3927], ["La", "18f", 0.0347, 0.2066, 0.884], ["Rh", "3a", 0, 0, 0], ["Ir", "18f", 0.0456, 0.2642, 0.651]], "relaxed_in": "r²SCAN", "starting_structure": "a calculated one from the Alexandria database"}, "ground_state": {"method": "r²SCAN", "program": "dft", "energy_above_hull_meV_per_atom": 7, "magnetic_order": "none"}, "notes_on_the_results": {"notes": ["The plasma frequency is 1.82 eV in the ab plane and 1.94 along c, with a root mean square of 1.86. On their own k-mesh, these sums have 0.65 states per eV and atom at the Fermi level.", "The resistivity times λ is 39.9 × 10⁻¹⁶ Ω m² in the ab plane and 34.5 along c, with a harmonic mean of 37.9."]}, "run_times": {"this_property": ["r²SCAN single point with band energies, 17 runs (19 atoms, 100 k-points): from 22 s (bands at 30 k-points) to 3.1 min (bands at 743 k-points) on 16 vCPUs, summing to 36 min.", "BoltzTraP2, band interpolation and Boltzmann transport, 5 runs (19 atoms, 11 bands): from 2 s (30 irreducible k-points) to 11 s (1,476 irreducible k-points) on 4 vCPUs (Intel Xeon), summing to 25 s.", "BoltzTraP2, band interpolation and Boltzmann transport (19 atoms, 11 bands, 4,456 irreducible k-points): 67 s on 32 vCPUs (AMD EPYC).", "Together these used 10 vCPU-hours."]}}